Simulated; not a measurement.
{"formula": "La7Rh2Ge2", "space_group": "Imm2", "property": "Bader charges", "method": {"name": "r²SCAN, with Bader's analysis of the density", "program": "our DFT code", "known_error": "In our tests on over 100 crystals, our DFT code's and VASP's mean charges of an element differed by 0.01 e in the median, and by about 0.3 e at most, in perchlorates, where our DFT code's match a calculation with all the electrons."}, "notes": ["Sites are numbered by element in the order of the structure's list, and are given only where an element's atoms differ by 0.05 e or more.", "A Bader charge is not an oxidation state: in a salt it's usually smaller, and in an alloy it also counts how the atoms share the space.", "Our own script averages the atoms' charges, and gives any maximum of the density on a bond between two like atoms of a non-metal or metalloid to those atoms.", "Electrons between the atoms, as in an electride, count as an atom's unless the density has a maximum there."], "caution": "The crystal's structure or ground state is in some doubt; see the notes after the results.", "structure": {"cell": {"a": 4.437, "b": 14.533, "c": 9.855}, "sites": [["La", "2a", 0, 0, 0], ["La", "4d", 0, 0.1087, 0.4113], ["La", "4d", 0, 0.3199, 0.6496], ["La", "4d", 0, 0.3708, 0.2309], ["Rh", "2a", 0, 0, 0.6733], ["Rh", "2b", 0, 0.5, 0.7078], ["Ge", "4d", 0, 0.2295, 0.9428]], "relaxed_in": "r²SCAN", "starting_structure": "a calculated one from the Alexandria database"}, "values": {"mean_charges_e": {"La": 1.09, "Rh": -1.91, "Ge": -1.88}, "charges_of_unlike_sites_e": {"La1": 1.23, "La2": 1.05, "La3": 0.97, "La4": 1.16, "Rh1": -1.94, "Rh2": -1.88}, "mean_basin_volumes_Å3": {"La": 26.3, "Rh": 32.6, "Ge": 34.2}}, "ground_state": {"method": "r²SCAN", "program": "our DFT code", "energy_above_hull_meV_per_atom": 83, "magnetic_order": "ferromagnetic", "kind_of_order_is_decided_in_this_method": false}, "notes_on_the_results": {"notes": ["The remaining notes are on the crystal's structure and ground state.", "The magnetic order is undecided, since a rougher run with opposed spins, which are slight within the atomic spheres, ended near or below parallel spins and wasn't followed up. DFT often gives a metal weak moments that the real one lacks, so this one's may not be real."]}, "run_times": {"this_property": ["Our DFT code, r²SCAN single point with Bader charges (11 atoms, 288 k-points, spin-polarised): 1.9 min on 16 vCPUs (Intel Xeon)."]}}